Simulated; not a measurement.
{"formula": "CrMnCo2", "space_group": "P4/mmm", "property": "plasma frequency and Fermi velocity", "method": {"name": "r²SCAN", "program": "The DFT code and BoltzTraP2 26.3.1", "known_error": "In our tests on 28 metals, its plasma frequencies missed the measured ones by 13% in the median and were mostly too high, most of all in the magnets Fe and FeSn, at 1.7 and 2.6 times the measured."}, "notes": ["BoltzTraP2 interpolated the bands from 385 irreducible k-points. The sums over the Fermi surface are at 300 K, without spin–orbit coupling. The plasma frequency is Drude's, unscreened. All electrons are taken to have one mean free path λ, which isn't calculated. Correlations that make electrons heavier are left out.", "These are the figures of the magnetic order that is given, and can change much with that order.", "The remaining notes are on the crystal's structure and ground state.", "r²SCAN puts the magnetic metals Cr, Fe and Co too low in energy beside many of their compounds, so one that has been made can seem unstable, most of all where that element is among its competing phases.", "r²SCAN can give a metal moments that are too large, or that the real one lacks, and can choose the wrong order."], "caution": "The crystal's structure or ground state is in some doubt; see the notes after the results.", "values": {"plasma_frequency_eV": 3.53, "rms_fermi_velocity_1e5_m_per_s": 2.42, "resistivity_times_mean_free_path_1e-16_ohm_m2": 11.1, "lowest_plasma_frequency_eV": 3.48, "highest_plasma_frequency_eV": 3.56, "resistivity_times_mean_free_path_along_best_axis_1e-16_ohm_m2": 10.7, "resistivity_times_mean_free_path_along_worst_axis_1e-16_ohm_m2": 11.8, "spin_polarisation_of_current_percent": 72}, "structure": {"cell": {"a": 4.012, "c": 2.843}, "sites": [["Cr", "1a", 0, 0, 0], ["Mn", "1c", 0.5, 0.5, 0], ["Co", "2e", 0, 0.5, 0.5]], "relaxed_in": "r²SCAN", "starting_structure": "a calculated one from the Alexandria database"}, "ground_state": {"method": "r²SCAN", "program": "dft", "energy_above_hull_meV_per_atom": 169, "magnetic_order": "ferromagnetic"}, "notes_on_the_results": {"notes": ["The plasma frequency is 3.56 eV in the ab plane and 3.48 along c, with a root mean square of 3.53.", "The resistivity times λ is 10.7 × 10⁻¹⁶ Ω m² in the ab plane and 11.8 along c, with a harmonic mean of 11.1.", "The mean plasma frequency is 3.28 eV for the majority spin and 1.32 eV for the minority spin, which add in squares. In these sums the two spins have 0.89 and 0.04 states per eV and atom, with root-mean-square velocities of 2.30 and 4.24 × 10⁵ m/s. With one relaxation time, the current's spin polarisation is 72%, in favour of the majority spin.", "The remaining notes are on the crystal's structure and ground state.", "The crystal's relaxation moved far from the starting structure.", "The crystal's relaxation began in space group Cmmm with 4 atoms in the primitive cell, and ended within 0.03 Å of the higher symmetry of space group P4/mmm.", "Another structure of this formula, one from Alexandria in space group P4/mmm too, with much the same sites but 4% larger in volume, lies 28 meV per atom below the crystal."]}, "run_times": {"this_property": ["r²SCAN single point with band energies, 3 runs (4 atoms, 4,608 k-points, spin-polarised): from 8 s (bands at 385 k-points) to 21 s (bands at 164 k-points) on 16 vCPUs, summing to 48 s.", "BoltzTraP2, band interpolation and Boltzmann transport, 2 runs (4 atoms, 14 bands): 9 s (385 irreducible k-points) and 10 s (164 irreducible k-points) on 4 vCPUs (AMD EPYC).", "Together these used 14 vCPU-minutes."]}}